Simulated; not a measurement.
{"formula": "Na2Fe2OSe2", "space_group": "I4/mmm", "property": "magnetic ordering temperature, exchange couplings and magnons", "method": {"name": "r²SCAN fit to collinear orders' energies, with a classical Monte Carlo", "program": "The DFT code and UppASD 6.0.2", "known_error": "On insulators in our tests, it came within a quarter of the measured ordering temperature for 8 of 17, and was mostly too high."}, "notes": ["The couplings are from the energies of collinear orders, with the relaxed crystal held. 15 runs were made, in cells of up to 28 atoms. The k-meshes have 45 to 147 points.", "The Curie–Weiss temperature is much rougher than an ordering temperature, and can have the wrong sign where couplings compete.", "A coupling's neighbours are the number of such pairs that an atom of its first site has, on average.", "With the same couplings, quantum spins S would have mean-field and Curie–Weiss temperatures (S + 1)/S times as large as these classical ones.", "For Cr, Mn, Fe and Ni, r²SCAN's couplings are about 1.2 to 2.2 times too strong (judging by Alaei et al., arXiv:2504.15764). Classical spins order too low, which partly hides that in the temperature.", "The remaining notes are on the crystal's structure and ground state.", "r²SCAN can choose the wrong magnetic order, or give one to a crystal that really has none.", "r²SCAN puts the magnetic metals Cr, Fe and Co too low in energy beside many of their compounds, so this crystal's energy above the hull may be too high."], "caution": "Some of these results are doubtful; see the notes after them.", "structure": {"cell": {"a": 4.082, "c": 14.649}, "sites": [["Na", "4e", 0, 0, 0.1717], ["Fe", "4c", 0, 0.5, 0], ["O", "2a", 0, 0, 0], ["Se", "4e", 0, 0, 0.376]], "relaxed_in": "r²SCAN", "starting_structure": "a calculated one from the Open Quantum Materials Database"}, "values": {"neel_temperature_K": 95, "mean_field_temperature_K": 284, "curie_weiss_temperature_K": -100, "model_keeps_the_order": true, "magnon_bandwidth_meV": 49, "fastest_magnon_speed_km_per_s": 13, "mean_spins_with_what_they_induce_μB": {"Fe": 4.0}, "chief_couplings": [{"pair": "Fe–Fe", "distance_Å": 2.89, "neighbours": 4, "spins": "half opposed", "J_meV": -1.9}, {"pair": "Fe–Fe", "distance_Å": 4.08, "neighbours": 2, "spins": "opposed", "J_meV": -28.0}, {"pair": "Fe–Fe", "distance_Å": 4.08, "neighbours": 2, "spins": "parallel", "J_meV": 11.7}, {"pair": "Fe–Fe", "distance_Å": 5.77, "neighbours": 4, "spins": "opposed", "J_meV": 1.5}, {"pair": "Fe–Fe", "distance_Å": 6.45, "neighbours": 8, "spins": "half opposed", "J_meV": 1.4}, {"pair": "Fe–Fe", "distance_Å": 7.32, "neighbours": 2, "spins": "half opposed", "J_meV": -1.5}]}, "ground_state": {"method": "r²SCAN", "program": "dft", "energy_above_hull_meV_per_atom": 59, "magnetic_order": "antiferromagnetic"}, "notes_on_the_results": {"notes": ["Those differ slightly, which adds to the error of any difference between the runs, and can by itself fail a check.", "They are fitted to E = −Σ J e·e over pairs of unit vectors, so a positive J favours parallel spins. There are 6 couplings, out to 7.3 Å, which take in those of longer bonds. The fit misses the energies by 1.5 meV per spin, where those energies span 79 meV per spin. So large a misfit could hide weak couplings that matter, so the results are rough.", "All of one atom's couplings add up to: Fe +73.5 meV. In such a sum each counts as positive where it favours this order. In the model, parallel spins lie 50 meV per spin above this order, with the structure held.", "This order isn't quite stable in the model, but cooling it in UppASD finds nothing that is lower by a thousandth of its energy.", "In one direction its order has next to no stiffness, since its layers or chains are hardly coupled or since couplings cancel, and a lone layer or chain of such spins never quite orders. So the Monte Carlo's figure is only an estimate: the temperature at which the order spreads across the finite sample that was simulated, or across one of its layers. Whether and where the real crystal orders would depend on its anisotropy and on quantum fluctuations, which are left out.", "The magnons are from linear spin-wave theory without anisotropy. The long waves' speed in the slowest direction couldn't be settled.", "The remaining notes are on the crystal's structure and ground state.", "Without a U, the gap in r²SCAN of a compound with moments on an open d shell can be several times too narrow."]}, "run_times": {"this_property": ["r²SCAN single point, 3 runs (28 atoms, spin-polarised): from 16 s (45 k-points) to 19 s (48 k-points) on 16 vCPUs (AMD EPYC), summing to 53 s.", "r²SCAN single point, 4 runs (spin-polarised): from 15 s (7 atoms, 147 k-points) to 16 s (14 atoms, 72 k-points) on 4 vCPUs (AMD EPYC), summing to 62 s.", "r²SCAN single point, 4 runs (28 atoms, spin-polarised): from 36 s to 54 s (both of those: 45 k-points) on 16 vCPUs (AMD EPYC), summing to 2.9 min.", "r²SCAN single point, 4 runs (spin-polarised): from 14 s (7 atoms, 147 k-points) to 58 s (14 atoms, 72 k-points) on 4 vCPUs (AMD EPYC), summing to 2.1 min.", "UppASD, classical Heisenberg Monte Carlo temperature scan with the model's ground state and spin waves (8 spins and 88 couplings per cell, supercells of some thousands of spins): 86 s on 16 vCPUs (AMD EPYC).", "Together these used 95 vCPU-minutes."]}}